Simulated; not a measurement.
{"formula": "La4Co3MnO12", "space_group": "P-1", "property": "band gap", "method": {"name": "HSE06, without phonons or spin–orbit coupling", "program": "dft", "known_error": "In our tests on 44 magnetic insulators of 3d metals, HSE06 missed the measured gap, mostly an edge of absorption, by 0.7 eV on average, and was usually too wide."}, "notes": ["Those differ slightly, which adds to the error of any difference between the runs, and can by itself fail a check.", "Whether the gap is direct is left open, since the calculated cell is nearly 2 copies of a smaller one, whose bands it folds together.", "HSE06 can hold up moments and open a false gap in a compound that is really a metal, as many with one d electron or a mixed valence are.", "The remaining notes are on the crystal's structure and ground state.", "r²SCAN+U can choose the wrong magnetic order, or give one to a crystal that really has none."], "caution": "Some of these results are doubtful; see the notes after them.", "values": {"band_gap_eV": 1.14, "gap_type": null, "least_direct_gap_eV": null, "sizes_of_the_largest_moments_within_atomic_spheres_μB": {"Co": 3.07, "Mn": 2.74, "O": 0.14}}, "structure": {"cell": {"a": 5.512, "b": 5.493, "c": 7.739, "alpha": 89.95, "beta": 89.69, "gamma": 89.82}, "sites": [["La", "2i", 0.0053, 0.5258, 0.7526], ["La", "2i", 0.4949, 0.0248, 0.7513], ["Co", "1a", 0, 0, 0], ["Co", "1b", 0, 0, 0.5], ["Co", "1e", 0.5, 0.5, 0], ["Mn", "1h", 0.5, 0.5, 0.5], ["O", "2i", 0.0665, 0.006, 0.243], ["O", "2i", 0.2211, 0.2664, 0.9644], ["O", "2i", 0.2322, 0.2861, 0.5357], ["O", "2i", 0.2644, 0.7778, 0.9646], ["O", "2i", 0.2884, 0.7705, 0.5374], ["O", "2i", 0.4322, 0.5093, 0.2581]], "relaxed_in": "r²SCAN+U (U = 2.3 eV on Co and 1.7 eV on Mn)", "starting_structure": "a guess, made by putting other elements into another crystal's structure, and relaxing or resizing it with learned potentials"}, "ground_state": {"method": "r²SCAN+U", "program": "dft", "energy_above_hull_meV_per_atom": 3, "band_gap_eV": 0.47, "magnetic_order": "ferromagnetic"}, "notes_on_the_results": {"notes": ["In HSE06's run a moment on Co fell from 1.60 to 0.13 μB. In many like cases that we examined, a state that kept its moment lay lower in HSE06, so this gap may be a higher state's, and far off.", "The moments change markedly in HSE06: one on Co is 0.13 μB, against 1.60 μB in r²SCAN+U."]}, "run_times": {"this_property": ["HSE06 single point with band energies (20 atoms, 32 k-points, bands at 3 k-points, spin-polarised): 3.0 min on 16 vCPUs (AMD EPYC).", "PBEsol+U single point, 5 runs (20 atoms, 12 k-points, spin-polarised): 14 to 36 s each on 4 vCPUs (AMD EPYC), summing to 1.8 min.", "PBEsol+U search for the lowest filling of the orbitals (20 atoms, 12 k-points, spin-polarised, light settings): 2.5 min on 4 vCPUs (AMD EPYC).", "PBEsol+U single point (20 atoms, 12 k-points, spin-polarised): 27 s on 4 vCPUs (AMD EPYC).", "HSE06 single point with band energies (20 atoms, 32 k-points, bands at 3 k-points, spin-polarised): 11 min on 16 vCPUs (AMD EPYC).", "Together these used 4.0 vCPU-hours."]}}